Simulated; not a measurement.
{"formula": "KCuAlF6", "space_group": "Pnma", "property": "band gap", "method": {"name": "HSE06, without phonons or spin–orbit coupling", "program": "dft", "known_error": "In our tests on 44 magnetic insulators of 3d metals, HSE06 missed the measured gap, mostly an edge of absorption, by 0.7 eV on average, and was usually too wide."}, "notes": ["Excitations within a partly filled d shell can absorb light far below this gap.", "Coordinates of k are in the reciprocal axes of the conventional cell.", "The remaining notes are on the crystal's structure and ground state.", "r²SCAN can choose the wrong magnetic order, or give one to a crystal that really has none."], "structure": {"cell": {"a": 6.632, "b": 7.039, "c": 9.739}, "sites": [["K", "4c", 0.0141, 0.25, 0.3814], ["Cu", "4c", 0.1839, 0.25, 0.7382], ["Al", "4a", 0, 0, 0], ["F", "4c", 0.0679, 0.25, 0.0135], ["F", "4c", 0.4252, 0.25, 0.8379], ["F", "8d", 0.1139, 0.5092, 0.8322], ["F", "8d", 0.2387, 0.5574, 0.0751]], "relaxed_in": "r²SCAN", "starting_structure": "a calculated one from the Materials Project"}, "values": {"band_gap_eV": 4.75, "gap_type": "direct", "valence_top_at": "zone-boundary point k = (0.5, 0, 0)", "conduction_bottom_at": "zone-boundary point k = (0.5, 0, 0)", "least_direct_gap_eV": 4.75, "sizes_of_the_largest_moments_within_atomic_spheres_μB": {"Cu": 0.83}}, "ground_state": {"method": "r²SCAN", "program": "dft", "energy_above_hull_meV_per_atom": 0, "band_gap_eV": 1.38, "magnetic_order": "antiferromagnetic"}, "run_times": {"this_property": ["HSE06 single point with band energies (36 atoms, 24 k-points, bands at 4 k-points, spin-polarised): 74 s on 32 vCPUs (AMD EPYC)."]}}